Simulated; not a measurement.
{"formula": "CuOsBr6", "space_group": "C2/m", "property": "magnetic ordering temperature, exchange couplings and magnons", "method": {"name": "r²SCAN+U+rVV10 (U = 3 eV on Cu) fit to collinear orders' energies, with a classical Monte Carlo", "program": "The DFT code and UppASD 6.0.2", "known_error": "Our tests had too few crystals with such spins to give its error."}, "notes": ["These values belong to the calculated collinear order, which may well not be the real one, and another order would have others.", "The couplings are from the energies of collinear orders, with the relaxed crystal held. 21 runs were made, in cells of up to 32 atoms. The k-meshes have 24 to 84 points.", "Without a U, this fit gave KCuF₃ five times its measured temperature, so with spins on Cu its temperatures may be far too high.", "The model leaves out anisotropy, which can hold a collinear order against a small gain.", "The Curie–Weiss temperature is much rougher than an ordering temperature, and can have the wrong sign where couplings compete.", "A coupling's neighbours are the number of such pairs that an atom of its first site has, on average.", "With a U the couplings and magnons may still be too strong. Classical spins order too low, which can hide that in the temperature.", "The values leave out spin–orbit coupling.", "The remaining notes are on the crystal's structure and ground state.", "The magnetic orders were compared without spin–orbit coupling, which is strong on Os, and can change which is lowest.", "r²SCAN+U+rVV10 can choose the wrong magnetic order, or give one to a crystal that really has none."], "caution": "Some of these results are doubtful; see the notes after them.", "values": {"neel_temperature_K": null, "mean_field_temperature_K": null, "curie_weiss_temperature_K": -143, "model_keeps_the_order": false, "magnon_bandwidth_meV": null, "mean_spins_with_what_they_induce_μB": {"Cu": 1.0, "Os": 2.0}, "chief_couplings": [{"pair": "Cu–Os", "distance_Å": 3.61, "neighbours": 2, "spins": "half opposed", "J_meV": 1.5}, {"pair": "Cu–Os", "distance_Å": 6.33, "neighbours": 4, "spins": "opposed", "J_meV": -3.2}, {"pair": "Os–Os", "distance_Å": 6.32, "neighbours": 4, "spins": "half opposed", "J_meV": 0.5}, {"pair": "Os–Os", "distance_Å": 6.59, "neighbours": 2, "spins": "opposed", "J_meV": -7.8}, {"pair": "Os–Os", "distance_Å": 6.62, "neighbours": 2, "spins": "parallel", "J_meV": -8.3}, {"pair": "Os–Os", "distance_Å": 7.23, "neighbours": 2, "spins": "opposed", "J_meV": -1.5}, {"pair": "Cu–Cu", "distance_Å": 7.23, "neighbours": 2, "spins": "opposed", "J_meV": -6.3}]}, "structure": {"cell": {"a": 6.59, "b": 10.792, "c": 7.227, "beta": 123}, "sites": [["Cu", "2a", 0, 0, 0], ["Os", "2c", 0, 0, 0.5], ["Br", "4i", 0.4386, 0, 0.7189], ["Br", "8j", 0.0028, 0.1557, 0.2432]], "relaxed_in": "r²SCAN+U+rVV10 (U = 3 eV on Cu)", "starting_structure": "a calculated one from the Alexandria database"}, "ground_state": {"method": "r²SCAN+U+rVV10", "program": "dft", "energy_above_hull_meV_per_atom": 19, "magnetic_order": "antiferromagnetic"}, "notes_on_the_results": {"notes": ["They are fitted to E = −Σ J e·e over pairs of unit vectors, so a positive J favours parallel spins. There are 11 couplings, out to 7.2 Å, which take in those of longer bonds. Of the couplings, 4 are too small to tell from none, and taken as none. The fit misses the energies by 0.40 meV per spin, where those energies span 31 meV per spin. So large a misfit could hide weak couplings that matter, so the results are rough.", "All of one atom's couplings add up to: Cu +25.5, Os +15.0 meV. In such a sum each counts as positive where it favours this order. In the model, parallel spins lie 26 meV per spin above this order, with the structure held.", "Cooled in UppASD, the model ends in a spiral or canted state, 1.9 meV per spin below this order. That gain is 15.9% of the cooled state's energy. In that state the Cu–Os pairs at 6.33 Å that are opposed in this order have a mean cosine of −0.47, and the Os–Os pairs at 6.62 Å that are parallel in this order have a mean cosine of −0.56.", "In a classical Monte Carlo (UppASD) the cooled state orders at 39 K, against 114 K in mean field. Since that state isn't the collinear order that was calculated, neither of its temperatures is given as a value.", "With the same couplings, quantum spins that all had one S would have mean-field and Curie–Weiss temperatures (S + 1)/S times as large as these classical ones. But the model's moments differ in size, and if the real spins do too, no such factor holds.", "The remaining notes are on the crystal's structure and ground state.", "The crystal's relaxation moved far from the starting structure.", "The crystal has moments on Os, which has no U, and in our tests on such compounds the gap in r²SCAN+U+rVV10 was typically a third of HSE06's."]}, "run_times": {"this_property": ["r²SCAN+U+rVV10 single point, 19 runs (spin-polarised): from 7 s (16 atoms, 48 k-points) to 70 s (32 atoms, 24 k-points) on 16 vCPUs, summing to 8.1 min.", "r²SCAN+U+rVV10 single point, 2 runs (8 atoms, 84 k-points, spin-polarised): 22 s each on 4 vCPUs (Intel Xeon).", "UppASD, classical Heisenberg Monte Carlo temperature scan with the model's ground state (8 spins and 48 couplings per cell, supercells of some thousands of spins): 41 s on 16 vCPUs (AMD EPYC).", "Together these used 2.4 vCPU-hours."]}}